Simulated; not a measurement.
{"formula": "SmPtGe2", "space_group": "Immm", "property": "electric field gradients and quadrupole couplings", "method": {"name": "r²SCAN", "program": "our DFT code", "known_error": "These runs use's own PAW data, which differ from the ground state's."}, "notes": ["The gradients are for atoms at rest. Vzz is the tensor's principal value of largest size. A coupling is the size of eQVzz/h, for the isotope's tabulated quadrupole moment Q (Stone, IAEA, INDC(NDS)-0833, 2021). A site's number counts its element's sites in the structure's order.", "Spin–orbit coupling is left out, which can move the gradients at and beside Pt. In our tests it moved some heavy elements' by next to nothing, and Bi's in Bi₂Se₃ by over half.", "We haven't compared a gradient at Pt with measurement, so the known error doesn't cover it.", "In our tests on five metals of lanthanides with 4f in the core, each relaxed in both codes, our DFT code's and VASP's gradients at atoms other than the lanthanide and Pt differed by up to a quarter, and small ones and their asymmetries by more.", "Any hyperfine field from the 4f moments of Sm is left out.", "The remaining notes are on the crystal's structure and ground state.", "Sm is calculated as trivalent, with its 4f electrons held in the core, so their moment and levels are left out. Its PAW file is pslibrary's, regenerated with an added f projector that was set by agreement with VASP.", "The ground state's values with spin–orbit coupling are our DFT code's without it, plus the changes that VASP finds in r²SCAN, since our DFT code can't add it with our PAW files that hold 4f electrons in the core."], "caution": "Some of these results are doubtful; see the notes after them.", "values": {"sites": {"Sm1": {"Vzz_1e21_V_per_m2": null}, "Sm2": {"Vzz_1e21_V_per_m2": null}, "Pt": {"Vzz_1e21_V_per_m2": 7.61, "asymmetry": 0.89, "Vzz_axis": "towards a neighbouring Ge"}, "Ge1": {"Vzz_1e21_V_per_m2": -9.96, "asymmetry": 0.56, "isotope": "73Ge", "quadrupole_coupling_size_MHz": 47.2, "highest_NQR_line_MHz": 7.66}, "Ge2": {"Vzz_1e21_V_per_m2": 3.44, "asymmetry": 0.28, "isotope": "73Ge", "quadrupole_coupling_size_MHz": 16.3, "highest_NQR_line_MHz": 2.7}, "Ge3": {"Vzz_1e21_V_per_m2": 9.11, "asymmetry": 0.16, "isotope": "73Ge", "quadrupole_coupling_size_MHz": 43.2, "highest_NQR_line_MHz": 7.18}}}, "structure": {"cell": {"a": 4.383, "b": 8.755, "c": 16.49}, "sites": [["Sm", "4g", 0, 0.2404, 0], ["Sm", "4i", 0, 0, 0.2019], ["Pt", "8l", 0, 0.2467, 0.3509], ["Ge", "4i", 0, 0, 0.4268], ["Ge", "4j", 0.5, 0, 0.0741], ["Ge", "8l", 0, 0.3494, 0.1999]], "relaxed_in": "r²SCAN", "starting_structure": "a calculated one from the Materials Project"}, "ground_state": {"method": "r²SCAN", "program": "our DFT code", "energy_above_hull_meV_per_atom": 0, "magnetic_order_without_4f_moments": "none"}, "notes_on_the_results": {"notes": ["In 10²¹ V/m², Vzz comes out as +6.69 (asymmetry 0.28) at Sm1 and −4.6 (asymmetry 0.03) at Sm2. That isn't given as a value, since the 4f electrons are frozen as a round shell, which leaves out their own gradient.", "By Löwdin's projections in our DFT code, Pt's d orbitals hold 8.92 electrons, and dxy + dx²−y² − (dxz + dyz)/2 − dz² is +0.05, with z along the axis of Vzz. These counts move charge from anions to cations, so they compare only between sites with like neighbours, and to about 0.03 electron. A positive imbalance makes Vzz more positive, but uneven p orbitals, which aren't counted, often outweigh it.", "The gradient at Pt is what is left of large parts that cancel.", "At Ge1, Ge2 and Ge3, a coarser mesh of k-points may change the gradient by up to a quarter, or by 0.04 × 10²¹ V/m² where it is small.", "Where the asymmetry is near 1, Vzz's sign and axis say little.", "The remaining notes are on the crystal's structure and ground state.", "Learned potentials relaxed some other structures of this formula and put them higher, and DFT didn't calculate them, so one may still be lower."]}, "run_times": {"this_property": ["Our DFT code, r²SCAN single point with electric field gradients (16 atoms, 648 k-points): 3.7 min on 4 vCPUs (Intel Xeon).", "Our DFT code, r²SCAN single point with electric field gradients on a coarser k-mesh as a check (16 atoms, 288 k-points): 79 s on 4 vCPUs (Intel Xeon).", "Our DFT code, r²SCAN single point (16 atoms, 288 k-points): 23 s on 16 vCPUs (AMD EPYC).", "Together these used 26 vCPU-minutes."]}}